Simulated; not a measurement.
{"formula": "La2WO6", "space_group": "Pmn2_1", "property": "band gap under pressure", "method": {"name": "r²SCAN, from cells of slightly less and more volume with the shape and atoms relaxed, at 0 K", "program": "dft", "known_error": "In our tests of r²SCAN on nine mostly stiff crystals without moments, the gap's dE/d ln V was on average 1.0 eV from the measured one and its dE/dP 7 meV per GPa, though a soft crystal's error per GPa can be many times that."}, "notes": ["The slopes leave out spin–orbit coupling, which can change them.", "The remaining notes are on the crystal's structure and ground state.", "A real form can lie above another if it is made at high pressure or temperature. DFT can also misrank two forms, as r²SCAN puts rutile above anatase, and hcp Co above bcc.", "In a wide-gap oxide of Ti, V, Nb, Ta, Mo or W, the gap in r²SCAN is typically 0 to 15% below the measured edge of absorption, by our tests."], "structure": {"cell": {"a": 16.578, "b": 8.89, "c": 5.529}, "sites": [["La", "2a", 0, 0.0371, 0], ["La", "2a", 0, 0.7106, 0.4158], ["La", "4b", 0.1598, 0.0059, 0.5065], ["La", "4b", 0.1811, 0.3411, 0.0371], ["W", "2a", 0, 0.2492, 0.5205], ["W", "4b", 0.1682, 0.7299, 0.989], ["O", "2a", 0, 0.0077, 0.5414], ["O", "2a", 0, 0.4482, 0.5373], ["O", "4b", 0.0794, 0.2117, 0.2743], ["O", "4b", 0.0837, 0.2139, 0.7565], ["O", "4b", 0.0957, 0.874, 0.17], ["O", "4b", 0.0996, 0.7709, 0.7283], ["O", "4b", 0.1108, 0.5828, 0.1494], ["O", "4b", 0.2296, 0.572, 0.8593], ["O", "4b", 0.2416, 0.798, 0.231], ["O", "4b", 0.2449, 0.8608, 0.7701]], "relaxed_in": "r²SCAN", "starting_structure": "a measured one from the Crystallography Open Database"}, "values": {"gap_slope_with_pressure_meV_per_GPa": 9.5, "gap_slope_with_log_volume_eV": -1.22, "least_direct_gap_slope_with_log_volume_eV": -1.18, "hydrostatic_bulk_modulus_GPa": 128}, "ground_state": {"method": "r²SCAN", "program": "dft", "energy_above_hull_meV_per_atom": 7, "band_gap_eV": 3.31, "band_gap_with_spin_orbit_eV": 3.27, "magnetic_order": "none"}, "notes_on_the_results": {"notes": ["With 2% less and more volume (steps of 0.02 in ln V), and the shape and atoms relaxed, the pressure changes by +2.67 and −2.46 GPa, which is a bulk modulus of 128 GPa. Each 1% of volume changes a by 0.37%, b by 0.29% and c by 0.35%.", "The r²SCAN gap changes by +25 meV when squeezed and by −24 meV when stretched, so dE/d ln V is −1.22 eV and dE/dP is 9.5 meV per GPa.", "The least direct gap changes by +25 meV when squeezed and by −23 meV when stretched, so its dE/d ln V is −1.18 eV and its dE/dP is 9.2 meV per GPa.", "The remaining notes are on the crystal's structure and ground state.", "The crystal lies 7 meV per atom above another structure of this formula, one from the Materials Project in space group P2_12_12_1."]}, "run_times": {"this_property": ["r²SCAN relaxation in a fixed cell, 6 runs (54 atoms, 60 k-points): from 1.7 min (4 steps) to 3.4 min (7 steps) on 16 vCPUs (AMD EPYC), summing to 15 min.", "r²SCAN single point with band energies, 3 runs (54 atoms, 12 k-points, bands at 26 k-points): 33 to 42 s each on 16 vCPUs (AMD EPYC), summing to 1.9 min.", "Together these used 4.4 vCPU-hours."]}}